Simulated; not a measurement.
{"formula": "Rb2KNaBr4", "space_group": "P2/m", "property": "Bader charges", "method": {"name": "r²SCAN+rVV10, with Bader's analysis of the density", "program": "our DFT code", "known_error": "In our tests on over 100 crystals, our DFT code's and VASP's mean charges of an element differed by 0.01 e in the median, and by about 0.3 e at most, in perchlorates, where our DFT code's match a calculation with all the electrons."}, "notes": ["A Bader charge is not an oxidation state: in a salt it's usually smaller, and in an alloy it also counts how the atoms share the space.", "Our own script averages the atoms' charges, and gives any maximum of the density on a bond between two like atoms of a non-metal or metalloid to those atoms.", "The remaining notes are on the crystal's structure and ground state.", "The gap of a halide in r²SCAN+rVV10 is typically 25 to 35% too narrow, by our tests."], "structure": {"cell": {"a": 7.984, "b": 4.604, "c": 8.069, "beta": 109.13}, "sites": [["Rb", "1a", 0, 0, 0], ["Rb", "1e", 0.5, 0.5, 0], ["K", "1f", 0, 0.5, 0.5], ["Na", "1g", 0.5, 0, 0.5], ["Br", "2m", 0.2555, 0, 0.7272], ["Br", "2n", 0.2709, 0.5, 0.279]], "relaxed_in": "r²SCAN+rVV10", "starting_structure": "a calculated one from the Alexandria database"}, "values": {"mean_charges_e": {"Rb": 0.83, "K": 0.83, "Na": 0.89, "Br": -0.85}, "mean_basin_volumes_Å3": {"Rb": 29.0, "K": 21.2, "Na": 10.7, "Br": 47.2}}, "ground_state": {"method": "r²SCAN+rVV10", "program": "our DFT code", "energy_above_hull_meV_per_atom": 26, "magnetic_order": "none"}, "run_times": {"this_property": ["Our DFT code, r²SCAN+rVV10 single point with Bader charges (8 atoms, 128 k-points): 23 s on 4 vCPUs (Intel Xeon)."]}}